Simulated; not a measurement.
{"formula": "YbBi2S4", "space_group": "Pnma", "property": "electric field gradients and quadrupole couplings", "method": {"name": "r²SCAN", "program": "dft", "known_error": "In our tests on 74 crystals, 83 quadrupole couplings of various elements lay typically 10% from the measured ones, and within 25% four times in five, though small ones can be far off."}, "notes": ["The gradients are for atoms at rest. Vzz is the tensor's principal value of largest size. A coupling is the size of eQVzz/h, for the isotope's tabulated quadrupole moment Q (Stone, IAEA, INDC(NDS)-0833, 2021, and for Bi arXiv:2503.19488). A site's number counts its element's sites in the structure's order. The gradients are calculated with harder PAW data than usual, which can change the gradients at elements other than Bi by about a tenth.", "Spin–orbit coupling is left out, which can move the gradients at and beside Yb and Bi. In our tests it moved some heavy elements' by next to nothing, and Bi's in Bi₂Se₃ by over half.", "The remaining notes are on the crystal's structure and ground state.", "r²SCAN binds trivalent Yb too weakly, by about 0.6 eV for each Yb atom beyond its usual error, and divalent YbCl₂ by 0.4, in our tests against measurement.", "r²SCAN puts ytterbium's filled 4f states too high, so the real gap may be much wider than r²SCAN's.", "With spin–orbit coupling a gap in r²SCAN is usually too narrow, so it needn't be nearer the real one than the gap without."], "caution": "Some of these results are doubtful; see the notes after them.", "values": {"sites": {"Yb": {"Vzz_1e21_V_per_m2": null}, "Bi1": {"Vzz_1e21_V_per_m2": 3.96, "asymmetry": 0.64, "Vzz_axis": "at 85° to its shortest bond (to S)", "isotope": "209Bi", "quadrupole_coupling_size_MHz": 40.4, "highest_NQR_line_MHz": 6.5}, "Bi2": {"Vzz_1e21_V_per_m2": -19.6, "asymmetry": 0.38, "Vzz_axis": "at 30° to its shortest bond (to S)", "isotope": "209Bi", "quadrupole_coupling_size_MHz": 200, "highest_NQR_line_MHz": 33.0}, "S1": {"Vzz_1e21_V_per_m2": 3.49, "asymmetry": 0.52, "isotope": "33S", "quadrupole_coupling_size_MHz": 5.86, "highest_NQR_line_MHz": 3.06}, "S2": {"Vzz_1e21_V_per_m2": 6.33, "asymmetry": 0.41, "isotope": "33S", "quadrupole_coupling_size_MHz": 10.6, "highest_NQR_line_MHz": 5.46}, "S3": {"Vzz_1e21_V_per_m2": -2.82, "asymmetry": 0.94, "isotope": "33S", "quadrupole_coupling_size_MHz": 4.73, "highest_NQR_line_MHz": 2.69}, "S4": {"Vzz_1e21_V_per_m2": -9.17, "asymmetry": 0.01, "isotope": "33S", "quadrupole_coupling_size_MHz": 15.4, "highest_NQR_line_MHz": 7.69}}}, "structure": {"cell": {"a": 11.772, "b": 3.96, "c": 14.359}, "sites": [["Yb", "4c", 0.2355, 0.25, 0.1477], ["Bi", "4c", 0.3866, 0.25, 0.4057], ["Bi", "4c", 0.437, 0.25, 0.8914], ["S", "4c", 0.1826, 0.25, 0.5166], ["S", "4c", 0.2504, 0.25, 0.7919], ["S", "4c", 0.4411, 0.25, 0.5922], ["S", "4c", 0.4694, 0.25, 0.2068]], "relaxed_in": "r²SCAN", "starting_structure": "a calculated one from the Materials Project"}, "ground_state": {"method": "r²SCAN", "program": "dft", "energy_above_hull_meV_per_atom": 58, "magnetic_order": "none"}, "notes_on_the_results": {"notes": ["In 10²¹ V/m², Vzz comes out as −5.33 (asymmetry 0.43) at Yb. That isn't given as a value, since the f shell may be partly filled, and this calculation can't be relied on for which of its orbitals are filled.", "By Löwdin's projections, Bi1's p orbital along the axis of Vzz holds 0.71 electrons, and the two across it 0.72 each on average; Bi2's p orbital along the axis of Vzz holds 0.78 electrons, and the two across it 0.71 each on average. These counts move charge from anions to cations, so they compare only between sites with like neighbours, and to about 0.03 electron. In our tests an imbalance of under 0.2 electron followed the gradient poorly.", "Where the asymmetry is near 1, Vzz's sign and axis say little.", "The remaining notes are on the crystal's structure and ground state.", "Spin–orbit coupling takes the ground state's density of states at the Fermi level from 0.00 to 2.72 per eV per atom."]}, "run_times": {"this_property": ["r²SCAN single point with electric field gradients (28 atoms, 56 k-points, 800 eV cutoff): 79 s on 16 vCPUs (AMD EPYC).", "r²SCAN single point (28 atoms, 56 k-points): 36 s on 16 vCPUs (AMD EPYC).", "Together these used 31 vCPU-minutes."]}}